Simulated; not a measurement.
{"material": "amorphous Si₅₇H₄₃ at 1.769 g/cm³", "nominal_atomic_percent": {"H": 43.0, "Si": 57.0}, "how_its_cells_were_made": "Learned potentials (NEPs) cooled 6 melts of about 144 atoms (starting temperature 2100 to 2400 K) at 4.7 to 320 K/ps, at the stated density. Of several coolings of each, the amorphous one of lowest energy was annealed by the learned potential PET-MAD. The amorphous ones were 6 from NEP89. VASP, in r²SCAN+rVV10 without spin, then relaxed each glass's atoms at 0 K. Springs hindered gas molecules from forming while it was hot. The density is an input. So fast a quench leaves far more dangling bonds than a real film has, and the composition may really crystallise or unmix.", "cell": "Number 3 of 6. One cell's values scatter about the glass's.", "atoms_in_the_cell": {"H": 62, "Si": 82}, "structure": {"method": "A learned potential's quench, last relaxed in r²SCAN+rVV10 by our DFT code.", "cubic_cell_side_angstrom": 13.046, "positions_angstrom": {"H": [[9.75, 10.12, 8.5], [1.98, 0.89, 2.91], [11.67, 2.23, 5.96], [2.07, 5.33, 10.15], [5.95, 5.15, 8.33], [5.34, 3.04, 1.94], [12.34, 6.35, 8.12], [2.75, 3.69, 12.67], [12.94, 9.04, 6.46], [12.91, 0.82, 4.45], [11.85, 10.65, 9.48], [7.88, 5.45, 0.73], [7.06, 7.77, 0.94], [2.35, 5.94, 2.84], [1.24, 9.65, 0.09], [6.01, 3.23, 6.76], [0.36, 9.78, 2.65], [5.68, 10.14, 12.44], [12.1, 8.58, 0.15], [11.27, 12.71, 5.51], [10.97, 8.04, 9.99], [8.13, 1.38, 4.78], [1.32, 4.4, 1.4], [7.05, 8.4, 11.66], [4.34, 1.68, 0.07], [4.23, 7.12, 3.85], [5.79, 0.76, 5.3], [12.3, 5.46, 10.69], [3.02, 1.51, 7.09], [9.42, 7.64, 7.81], [5.19, 0.66, 2.98], [6.39, 2.89, 9.1], [12.82, 9.3, 11.23], [11.31, 6.03, 3.68], [1.97, 6.17, 6.45], [1.08, 8.14, 9.44], [4.91, 6.52, 10.42], [5.87, 7.53, 7.98], [4.65, 5.22, 2.65], [1.87, 0.36, 0.53], [12.63, 11.73, 1.67], [6.89, 12.05, 3.47], [11.08, 4.26, 9.45], [3.74, 4.83, 8.47], [12.2, 8.11, 2.86], [11.5, 10.05, 4.29], [6.43, 7.14, 4.55], [4.42, 3.47, 5.61], [6.47, 2.86, 3.9], [5.39, 7.12, 12.71], [5.74, 4.85, 4.76], [3.69, 7.46, 6.56], [3.15, 6.51, 12.08], [0.72, 12.1, 4.22], [3.52, 7.5, 1.57], [10.35, 0.7, 3.76], [10.11, 9.42, 6.22], [9.28, 6.91, 2.59], [7.42, 5.79, 10.95], [7.42, 8.94, 6.55], [5.83, 3.11, 11.89], [0.92, 5.54, 12.39]], "Si": [[1.23, 11.99, 11.1], [4.34, 8.04, 2.69], [6.81, 10.18, 7.14], [0.96, 5.64, 5.49], [11.06, 0.94, 8.44], [1.57, 1.38, 1.56], [1.53, 11.72, 5.42], [0.9, 3.55, 7.74], [1.15, 9.44, 5.76], [11.52, 12.61, 1.18], [8.16, 11.88, 6.31], [4.01, 11.96, 8.5], [4.57, 10.54, 6.73], [7.88, 12.81, 9.73], [4.92, 1.93, 11.77], [2.34, 10.52, 12.59], [12.25, 5.47, 2.66], [10.75, 7.93, 0.16], [11.5, 12.26, 6.92], [9.94, 7.76, 11.03], [4.2, 3.81, 2.52], [7.76, 2.2, 3.59], [2.44, 3.49, 1.07], [8.96, 5.41, 4.93], [3.16, 2.23, 10.23], [3.55, 11.52, 1.25], [1.13, 6.61, 3.36], [5.64, 10.65, 0.81], [3.34, 10.09, 3.06], [8.81, 6.32, 8.14], [2.25, 9.02, 9.14], [12.39, 10.67, 10.87], [9.59, 9.43, 1.58], [4.63, 0.65, 4.36], [2.58, 4.28, 9.22], [10.35, 2.19, 11.47], [7.2, 10.55, 9.44], [8.11, 0.94, 1.65], [5.99, 2.2, 7.83], [8.01, 9.23, 3.35], [6.56, 6.27, 7.57], [8.16, 9.26, 11.14], [1.07, 1.28, 10.8], [9.97, 10.6, 7.11], [3.93, 1.21, 8.24], [6.37, 8.69, 1.88], [7.84, 0.84, 7.62], [9.43, 7.51, 3.96], [9.17, 2.51, 0.33], [4.38, 7.22, 11.63], [9.47, 2.57, 7.88], [12.34, 1.78, 1.24], [9.36, 3.86, 3.23], [12.65, 4.94, 12.04], [12.61, 2.23, 4.81], [1.32, 9.0, 3.48], [3.07, 8.75, 6.97], [3.77, 11.57, 4.82], [1.49, 3.36, 5.46], [10.01, 4.69, 6.88], [12.58, 2.58, 12.1], [10.08, 0.16, 10.44], [0.26, 1.48, 8.61], [8.8, 5.82, 10.4], [6.16, 13.02, 11.34], [0.7, 12.53, 7.4], [3.66, 9.37, 11.01], [9.79, 12.78, 2.76], [10.81, 11.77, 12.13], [12.34, 5.23, 7.13], [9.11, 4.68, 1.07], [3.6, 2.79, 4.58], [11.63, 3.23, 2.98], [1.84, 11.31, 8.98], [6.68, 5.87, 5.28], [5.13, 11.12, 10.35], [8.19, 11.49, 3.99], [8.87, 10.77, 12.83], [11.17, 5.73, 0.63], [7.19, 12.31, 0.29], [11.11, 8.99, 3.32], [9.74, 3.76, 9.92]]}}, "density": {"method": "It's an input.", "g_per_cm3": 1.77}, "pressure": {"method": "The static pressure at that density, in r²SCAN+rVV10 by our DFT code.", "known_error": "It was within 1.5 GPa of VASP's in 19 films. It depends on the quench, and isn't a prediction of a deposited film's stress.", "gpa": 1.8}, "thermal_conductivity": {"method": "Calculated by the harmonic theory of Allen and Feldman, in r²SCAN+rVV10 without spin, by our plane-wave PAW DFT code. That relaxed the cell's atoms again at its volume, to 0.003 eV/Å, and found its force constants by perturbation theory, at 500 eV and the k-point (¼, ¼, ¼). They were interpolated to 4×4×4 wavevectors. The long-ranged forces of the Born charges are left out in this cell, where the filled and empty levels at that k-point, which may be a defect's, lie within 0.5 eV, and the levels there are smeared by 0.05 eV. A mode's diffusivity sums its couplings to the others by the heat flux, and we gave that sum's delta function a Gaussian's standard deviation of 1.1 meV, which is four spacings of the lower half of the modes. The modes have Bose–Einstein statistics, and the structure is frozen at every temperature. Anharmonicity, the long free paths of sound waves, any electrons' heat and a film's interfaces are left out.", "known_error": "It failed its check, and can read far too low. For 17 films of silicon nitride, silicon and carbon at room temperature, it gave a median 0.7 of the measured value, and 0.4 to 1.0 for eight in ten. It told them apart no better than one constant does. Hydrogenated silicon came out at a third of the measured value, and a bulk diamond-like carbon at under a tenth. Three carbon films read 0.8 to 1.5 at room temperature, and 0.4 to 0.9 at 100 K.", "at_300_k_w_per_m_k": 0.405, "along_x_y_and_z_at_300_k_w_per_m_k": [0.44, 0.363, 0.412], "by_temperature_w_per_m_k": {"100 K": 0.258, "150 K": 0.32, "200 K": 0.36, "250 K": 0.387, "300 K": 0.405, "400 K": 0.427, "500 K": 0.439, "600 K": 0.446}}, "run_times": ["r²SCAN+rVV10 relaxation, perturbation theory and Allen–Feldman sums in our DFT code (144 atoms): 2,195 s on 16 vCPUs (AMD EPYC)."]}